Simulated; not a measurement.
{"formula": "BaSnSi3O9", "space_group": "P-6c2", "property": "surface energy and band edges", "of": {"face": "(0 0 0 1)", "termination": "half a plane of BaSn, with 3 O at 1.13 Å beneath it as cut"}, "method": {"name": "r²SCAN on a slab", "program": "dft"}, "notes": ["The cut leaves half of one plane on each side, and a face that ends in a whole plane can have very different values.", "The slab is bare and stoichiometric. A learned potential (PET-OMat) chose its cut and starting positions, from which r²SCAN relaxed it.", "The values leave out spin–orbit coupling.", "The remaining notes are on the crystal's structure and ground state.", "The gap in r²SCAN is typically 20 to 30% too narrow, by our tests."], "caution": "Some of these results are doubtful; see the notes after them.", "structure": {"cell": {"a": 6.753, "c": 9.888}, "sites": [["Ba", "2a", 0, 0, 0], ["Sn", "2c", "1/3", "2/3", 0], ["Si", "6k", 0.4479, 0.0503, 0.25], ["O", "6k", 0.4173, 0.2774, 0.25], ["O", "12l", 0.0873, 0.41, 0.1144]], "relaxed_in": "r²SCAN", "starting_structure": "a measured one from the Crystallography Open Database", "slab": {"atoms": 112, "thickness_A": 19.8, "surface_cell": {"a": 6.75, "b": 11.7, "gamma": 90.0}}}, "values": {"surface_energy_J_per_m2": null, "ionisation_energy_eV": null, "electron_affinity_eV": null}, "ground_state": {"method": "r²SCAN", "program": "dft", "energy_above_hull_meV_per_atom": 0, "magnetic_order": "none"}, "notes_on_the_results": {"notes": ["More than 3.5 Å below the face, neighbouring atoms move 0.5 Å against each other as the slab relaxes, so it may no longer be a piece of this crystal. So its figures are unreliable, and none is given as a value.", "The cut breaks 7.6 Ba–O (2.77 Å) and 7.6 Sn–O (2.04 Å) bonds per nm², besides 7.6 Ba–O (3.50 Å) contacts, for the two new faces together."], "on_the_method": {"known_error": "None applies, since it gives no value."}}, "run_times": {"this_property": ["The learned potential PET-OMat, first guess at the structure, which DFT may not use (28 atoms): 10 s on 4 vCPUs (AMD EPYC).", "The learned potential PET-OMat, screening and relaxations of candidate slabs, 7 runs: from 2.2 min (at most 128 atoms, 1 face) to 8.0 min (at most 128 atoms, 9 faces) on 16 vCPUs, summing to 34 min.", "r²SCAN single point, 22 runs: from 17 s (56 atoms, 18 k-points) to 12 min (168 atoms, 25 k-points, cell with vacuum) on 16 vCPUs (AMD EPYC), summing to 72 min.", "r²SCAN single point, 5 runs (28 atoms): from 23 s (32 k-points) to 46 s (42 k-points) on 4 vCPUs, summing to 3.0 min.", "r²SCAN relaxation in a fixed cell, 4 runs (cell with vacuum): from 94 s (112 atoms, 4 k-points, 8 steps) to 4.0 min (168 atoms, 6 k-points, 8 steps) on 16 vCPUs (AMD EPYC), summing to 11 min.", "r²SCAN single point with band energies (168 atoms, 9 k-points, bands at 12 k-points, cell with vacuum): 5.2 min on 16 vCPUs (AMD EPYC).", "r²SCAN single point with band energies, 2 runs (28 atoms, bands at 1 k-point): 17 s (18 k-points) and 19 s (3×3×3 k-mesh) on 4 vCPUs (AMD EPYC).", "HSE06 single point with band energies (28 atoms, 18 k-points, bands at 1 k-point): 24 s on 16 vCPUs (Intel Xeon).", "HSE06 single point (112 atoms, 4 k-points, cell with vacuum): 88 min on 32 vCPUs (AMD EPYC).", "Together these used 80 vCPU-hours.", "These runs were for 9 cuts of its faces together."]}}